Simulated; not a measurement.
{"material": "amorphous Si₅₁P₂₆Y₂₃ oxide", "nominal_atomic_percent": {"O": 66.83, "P": 8.62, "Si": 16.92, "Y": 7.63}, "how_its_cells_were_made": "The learned potential PET-MAD-S 1.6 cooled 6 melts of about 99 atoms (starting temperature 4100 to 4400 K) at 90 to 97 K/ps, with its pressure corrected to DFT's, to 45% of their starting temperature, and then to 300 K in a few ps. VASP, in r²SCAN+rVV10 without spin, then relaxed each glass's atoms and volume at 0 K. Springs kept the hot anions from pairing. So fast a quench leaves more disorder than a real glass has, and the composition may really crystallise or unmix.", "cell": "Number 5 of 6. One cell's values scatter about the glass's.", "atoms_in_the_cell": {"O": 65, "P": 9, "Si": 16, "Y": 7}, "structure": {"method": "A learned potential's quench, last relaxed in r²SCAN+rVV10 by our DFT code.", "cubic_cell_side_angstrom": 11.066, "positions_angstrom": {"O": [[2.13, 9.58, 1.33], [0.48, 7.04, 0.38], [9.27, 10.32, 6.81], [5.65, 2.58, 5.73], [1.12, 1.21, 10.46], [2.14, 8.6, 10.04], [10.2, 1.54, 5.9], [2.48, 5.64, 7.47], [0.02, 7.21, 8.97], [2.16, 2.37, 2.26], [5.67, 11.03, 5.04], [1.89, 0.49, 7.39], [6.88, 1.73, 3.55], [2.2, 3.44, 9.05], [6.72, 9.19, 0.67], [9.15, 2.69, 2.26], [0.47, 10.32, 5.52], [0.23, 4.41, 0.58], [5.93, 7.21, 5.29], [4.32, 4.83, 5.83], [7.86, 6.53, 3.66], [3.65, 2.98, 4.17], [1.97, 5.25, 4.84], [4.4, 6.33, 3.26], [7.91, 5.77, 6.3], [3.19, 10.19, 5.51], [4.23, 8.52, 0.4], [4.86, 4.02, 1.31], [0.24, 4.24, 6.26], [0.21, 3.81, 3.75], [4.99, 10.97, 8.22], [6.11, 6.93, 0.05], [6.8, 2.43, 1.08], [6.5, 4.25, 10.48], [8.25, 0.26, 1.96], [6.74, 9.5, 7.31], [8.82, 3.42, 7.44], [10.61, 10.34, 9.68], [7.71, 1.23, 6.11], [4.43, 4.97, 9.19], [9.76, 1.17, 10.92], [1.82, 1.28, 4.82], [7.29, 4.84, 1.67], [9.92, 6.06, 1.82], [8.98, 7.74, 10.63], [10.53, 5.98, 4.65], [1.42, 5.83, 2.25], [9.29, 9.2, 2.06], [8.28, 8.27, 5.57], [10.59, 1.58, 8.58], [3.42, 7.3, 5.54], [3.46, 10.67, 10.46], [8.47, 3.4, 4.92], [5.65, 8.81, 9.43], [3.78, 0.43, 3.3], [2.23, 5.98, 9.96], [7.26, 10.75, 9.42], [6.56, 4.48, 8.09], [9.23, 10.66, 4.21], [4.65, 8.94, 3.77], [3.24, 2.62, 6.83], [5.17, 2.58, 9.16], [8.78, 8.21, 8.17], [8.87, 5.69, 8.8], [10.77, 0.23, 2.36]], "P": [[10.83, 0.78, 9.84], [6.15, 10.12, 8.6], [0.41, 4.84, 4.87], [2.89, 9.47, 0.1], [5.69, 8.36, 10.96], [0.26, 5.78, 1.27], [9.5, 10.57, 2.68], [5.62, 3.99, 9.2], [6.32, 3.92, 0.96]], "Si": [[3.04, 5.81, 5.99], [4.19, 3.21, 5.73], [2.79, 4.91, 8.91], [7.81, 1.83, 2.26], [6.47, 1.36, 5.08], [2.79, 1.68, 3.56], [8.11, 4.87, 7.62], [8.29, 9.07, 6.94], [10.08, 10.99, 5.61], [1.88, 11.05, 5.87], [9.46, 7.17, 9.19], [1.23, 7.25, 10.04], [7.5, 6.9, 5.18], [8.8, 2.46, 6.12], [4.61, 7.43, 4.39], [4.33, 10.39, 4.37]], "Y": [[7.96, 7.18, 1.48], [8.77, 10.1, 10.86], [0.96, 2.58, 7.32], [9.08, 4.65, 3.39], [3.2, 4.71, 2.66], [3.36, 1.2, 8.98], [0.16, 2.25, 1.33]]}}, "density": {"method": "The volume that VASP's r²SCAN+rVV10 gave after the learned potential's quench.", "known_error": "It was 4% from the measured density (root mean square) in 45 oxide glasses and dense films.", "g_per_cm3": 2.93}, "thermal_conductivity": {"method": "Calculated by the harmonic theory of Allen and Feldman, in r²SCAN+rVV10 without spin, by our plane-wave PAW DFT code. That relaxed the cell's atoms again at its volume, to 0.003 eV/Å, and found its force constants by perturbation theory, at 500 eV and Γ. They were interpolated to 4×4×4 wavevectors, with the long-ranged forces of the Born charges. A mode's diffusivity sums its couplings to the others by the heat flux, and we gave that sum's delta function a Gaussian's standard deviation of 1.5 meV, which is four spacings of the lower half of the modes. The modes have Bose–Einstein statistics, and the structure is frozen at every temperature. Anharmonicity, the long free paths of sound waves, any electrons' heat and a film's interfaces are left out.", "known_error": "It usually reads low, and it failed its check on films. For about 55 bulk oxide glasses at room temperature, it gave a median 0.8 of the measured value, and 0.65 to 1.1 for eight in ten. About a quarter of those were measured as diffusivities, which we multiplied by our own heat capacities. For 19 oxide and nitride films the median was 0.8 too, but that range was 0.5 to 1.6, and it predicted the changes between one laboratory's films no better than assuming none. In–Zn and In–Ga–Zn oxides read 0.45 to 0.75, and no oxide of Hf or Zr could be checked. Other temperatures are nearly unchecked, and the cold values can be much lower still, as Si₃N₄'s was at 100 K.", "at_300_k_w_per_m_k": 0.642, "along_x_y_and_z_at_300_k_w_per_m_k": [0.774, 0.608, 0.544], "by_temperature_w_per_m_k": {"100 K": 0.345, "150 K": 0.46, "200 K": 0.539, "250 K": 0.597, "300 K": 0.642, "400 K": 0.707, "500 K": 0.749, "600 K": 0.779}}, "dielectric_response": {"method": "Perturbation theory in r²SCAN+rVV10 by our DFT code, on a shifted 2×2×2 mesh, with the ions' part from the harmonic modes at Γ. One soft mode can dominate that part in a cell.", "known_error": "These weren't themselves checked against measurements. In 356 oxide cells both constants were a median 2% above those of a method in VASP, whose static constant erred by about 25% against measured oxides. That one was 1.6 to 1.8 times too high for five of nine films with much La or Zr, and only 0.4 to 0.6 of the four highest measured constants, those of Nb₂O₅, SrTa₂O₆, LaLuO₃ and a bismuth borate.", "electronic_dielectric_constant": 2.49, "static_dielectric_constant": 6.19, "mean_born_charges_e": {"O": -1.69, "P": 3.54, "Si": 3.29, "Y": 3.63}}, "run_times": ["r²SCAN+rVV10 relaxation, perturbation theory with a field and Allen–Feldman sums in our DFT code (97 atoms): 439 s on 16 vCPUs (AMD EPYC)."]}